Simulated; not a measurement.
{"formula": "Rh5Ir", "space_group": "C2/m", "property": "electric field gradients and quadrupole couplings", "method": {"name": "r²SCAN", "program": "dft", "known_error": "These runs use's own PAW data, which differ from the ground state's."}, "notes": ["The gradients are for atoms at rest. Vzz is the tensor's principal value of largest size. A coupling is the size of eQVzz/h, for the isotope's tabulated quadrupole moment Q (Stone, IAEA, INDC(NDS)-0833, 2021). A site's number counts its element's sites in the structure's order.", "Spin–orbit coupling is left out, which can move the gradients at and beside Ir. In our tests it moved some heavy elements' by next to nothing, and Bi's in Bi₂Se₃ by over half."], "caution": "Some of these results are doubtful; see the notes after them.", "values": {"sites": {"Rh1": {"Vzz_1e21_V_per_m2": -0.46, "asymmetry": 0.31}, "Rh2": {"Vzz_1e21_V_per_m2": -0.24, "asymmetry": 0.62}, "Rh3": {"Vzz_1e21_V_per_m2": 0.32, "asymmetry": 0.63}, "Ir": {"Vzz_1e21_V_per_m2": -1.07, "asymmetry": 0.46, "Vzz_axis": "towards a neighbouring Rh", "isotope": "191Ir", "quadrupole_coupling_size_MHz": 21.1, "highest_NQR_line_MHz": 10.9}}}, "structure": {"cell": {"a": 8.513, "b": 3.806, "c": 5.383, "beta": 108.44}, "sites": [["Rh", "2a", 0, 0, 0], ["Rh", "4i", 0.3332, 0, 0.6658], ["Rh", "4i", 0.3353, 0, 0.1683], ["Ir", "2c", 0, 0, 0.5]], "relaxed_in": "r²SCAN", "starting_structure": "a calculated one from the Alexandria database"}, "ground_state": {"method": "r²SCAN", "program": "dft", "energy_above_hull_meV_per_atom": 2, "magnetic_order": "none"}, "notes_on_the_results": {"notes": ["By Löwdin's projections in the DFT code, Ir's d orbitals hold 7.81 electrons, and dxy + dx²−y² − (dxz + dyz)/2 − dz² is −0.02, with z along the axis of Vzz. These counts move charge from anions to cations, so they compare only between sites with like neighbours, and to about 0.03 electron. A positive imbalance makes Vzz more positive, but uneven p orbitals, which aren't counted, often outweigh it.", "The gradient at Ir is less sure than the known error says.", "At Rh1, Rh2 and Rh3, a coarser mesh of k-points may change the gradient by up to a quarter, or by 0.04 × 10²¹ V/m² where it is small."]}, "run_times": {"this_property": ["r²SCAN single point with electric field gradients (6 atoms, 4,500 k-points): 55 s on 16 vCPUs (Intel Xeon).", "r²SCAN single point with electric field gradients on a coarser k-mesh as a check (6 atoms, 2,304 k-points): 91 s on 4 vCPUs (Intel Xeon).", "r²SCAN single point (6 atoms, 972 k-points): 31 s on 4 vCPUs (AMD EPYC).", "Together these used 23 vCPU-minutes."]}}